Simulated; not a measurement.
{"formula": "Mg2CdSe3", "space_group": "Cc", "property": "surface energy and band edges", "of": {"face": "(1 0 1)", "terminations": ["Mg2CdSe3, with Mg2CdSe3 at 2.12 Å beneath it as cut", "Mg2CdSe3, with Mg2CdSe3 at 2.12 Å beneath it as cut"]}, "method": {"name": "r²SCAN+rVV10 on a slab, with HSE06 for the band edges that are marked so", "program": "dft", "known_error": "In our tests on ten faces, ionisation energies were on average 0.4 eV off in HSE06 and 0.8 in r²SCAN, and up to 1.1 and 1.7 too low (MgO), and seven faces' affinities 0.3 and 0.4 eV off on average, and up to 0.9 and 1.2; the surface energy is untested."}, "notes": ["The cut breaks 5.3 Mg–Se (2.56 to 2.57 Å) and 2.6 Cd–Se (2.64 to 2.65 Å) bonds per nm², for the two new faces together.", "The slab's two sides end in the same planes, but their atoms may lie differently, so its energy and stress are their means, and any pair of numbers has one for each.", "The slab is bare and stoichiometric. A learned potential (PET-OMat) chose its cut and starting positions, from which r²SCAN+rVV10 relaxed it, with its middle held. A reconstruction may have been missed.", "The remaining notes are on the crystal's structure and ground state.", "The gap in r²SCAN+rVV10 is typically 20 to 30% too narrow, by our tests."], "values": {"mean_surface_energy_J_per_m2": 0.58, "ionisation_energy_eV": [6.4, 6.42], "electron_affinity_eV": [3.95, 3.97], "ionisation_energy_hse06_eV": [6.7, 6.72], "electron_affinity_hse06_eV": [3.81, 3.83], "mean_tensile_surface_stress_averaged_over_directions_N_per_m": 0.2, "outer_atoms_move_out_from_slab_middle_A": [{"Se": 0.16, "Mg": -0.44, "Cd": -0.47}, {"Se": 0.16, "Mg": -0.42, "Cd": -0.5}]}, "structure": {"cell": {"a": 7.327, "b": 12.691, "c": 7.33, "beta": 109.48}, "sites": [["Mg", "4a", 0, 0.0828, 0], ["Mg", "4a", 0.0017, 0.2488, 0.5], ["Cd", "4a", 0.0019, 0.415, 0.001], ["Se", "4a", 0.3707, 0.0874, 0.1184], ["Se", "4a", 0.373, 0.2552, 0.6287], ["Se", "4a", 0.385, 0.4168, 0.129]], "relaxed_in": "r²SCAN+rVV10", "starting_structure": "a calculated one from the Alexandria database", "slab": {"atoms": 96, "thickness_A": 16.9, "surface_cell": {"a": 11.97, "b": 12.69, "gamma": 90.0}}}, "ground_state": {"method": "r²SCAN+rVV10", "program": "dft", "energy_above_hull_meV_per_atom": 17, "magnetic_order": "none"}, "run_times": {"this_property": ["The learned potential PET-OMat, first guess at the structure, which DFT may not use (12 atoms): 8 s on 4 vCPUs (Intel Xeon).", "The learned potential PET-OMat, screening and relaxations of candidate slabs, 3 runs (at most 128 atoms): from 47 s (1 face) to 6.9 min (15 faces) on 16 vCPUs, summing to 8.6 min.", "r²SCAN+rVV10 relaxation in a fixed cell (24 atoms, 9 k-points, cell with vacuum, 4 steps): 52 s on 4 vCPUs (Intel Xeon 6975P-C).", "r²SCAN+rVV10 relaxation in a fixed cell, 5 runs (cell with vacuum): from 41 s (36 atoms, 9 k-points, 5 steps) to 2.1 min (96 atoms, 3 k-points, 4 steps) on 16 vCPUs (AMD EPYC), summing to 6.7 min.", "r²SCAN+rVV10 single point, 5 runs: from 14 s (12 atoms, 36 k-points) to 38 s (24 atoms, 9 k-points, cell with vacuum) on 4 vCPUs, summing to 2.2 min.", "r²SCAN+rVV10 single point, 9 runs (cell with vacuum): from 22 s (60 atoms, 2 k-points) to 86 s (96 atoms, 4 k-points) on 16 vCPUs (AMD EPYC), summing to 8.1 min.", "r²SCAN+rVV10 single point with band energies, 3 runs (cell with vacuum): from 56 s (36 atoms, 9 k-points, bands at 20 k-points) to 3.9 min (96 atoms, 4 k-points, bands at 12 k-points) on 16 vCPUs (AMD EPYC), summing to 8.4 min.", "r²SCAN+rVV10 single point with band energies, 2 runs (12 atoms, bands at 1 k-point): 16 s (3×3×3 k-mesh) and 20 s (36 k-points) on 4 vCPUs (AMD EPYC).", "HSE06 single point with band energies (12 atoms, 36 k-points, bands at 1 k-point): 47 s on 16 vCPUs (AMD EPYC).", "HSE06 single point (24 atoms, 4 k-points, cell with vacuum): 5.5 min on 16 vCPUs (AMD EPYC).", "HSE06 single point, 2 runs (60 atoms, 2 k-points, cell with vacuum): 2.4 to 2.5 min each on 16 vCPUs (AMD EPYC).", "Together these used 12 vCPU-hours.", "These runs were for 3 cuts of its faces together."]}}